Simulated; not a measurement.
{"formula": "Cu3Ga3SiSe8", "space_group": "P-4", "property": "point defect", "of": {"defect": "N on Se's site", "site": ["Se", "4h", 0.2479, 0.2488, 0.3895]}, "method": {"name": "r²SCAN supercell at one k-point, searched from several starting structures in PBEsol, corrected for its size, and set against HSE06's band edges", "program": "VASP 6.6.1, with our DFT code for the band edges and the permittivity, and pydefect 0.10.1 for the correction", "known_error": "Twenty-four acceptors' levels were 0.26 eV from measured ones on average, and mostly too deep, and localised holes were up to 0.8 eV too deep; formation energies were 0.5 eV off for Schottky and Frenkel pairs, nearly all in halides, and a like calculation of neutral oxygen vacancies was 0.8 eV off."}, "notes": ["Charges from +1 to −1 were calculated, in a supercell of 60 atoms whose images lie 11.2 Å apart. There, at one mean-value k-point, away from Γ, VASP relaxed eleven defect structures with PBEsol, and then, with r²SCAN, the best at each charge that the defect held. A relaxation stops, often at its first step in the second functional, once it is predicted to gain under 4 meV more in the first or 8 meV in the second, and that gain is counted. One that runs out of steps may have up to 50 meV left. The size correction (after Kumagai and Oba) uses a static permittivity of 10.4 to 11.1 by axis. Of two sites it is on the one that is lowest at a charge of −1, by 0.60 eV in PBEsol. Its other charges were started only there, and on another site its levels may differ.", "N₂ is taken as no richer than at 1000 K and 1 bar, and all else is at 0 K.", "Only the nearest neighbours are listed, so longer bonds may be left out.", "The remaining notes are on the crystal's structure and ground state.", "r²SCAN puts Cu's and Ag's filled d levels too high, so such a compound's gap is typically 0.6 to 1.1 eV too narrow, and can close."], "caution": "Some of these results are doubtful; see the notes after them.", "values": {"host_band_gap_eV": 1.98, "stable_charges": [0, -1], "further_charges_may_be_stable": true, "transition_levels": [{"charges": "0/-1", "above_valence_band_eV": 0.38, "below_conduction_band_eV": 1.6}], "formation_energy_with_fermi_level_at_valence_band_top_eV": {"0": 2.77, "-1": 3.15}, "formation_energy_with_fermi_level_in_mid_gap_eV": 2.15, "growth_for_these_energies": {"favours_the_defect": "most", "chemical_potentials_from_elements_at_0_K_eV": {"N": -1.06, "Se": 0.0}, "in_equilibrium_with": ["the phases into which the crystal would decompose, in its place", "elemental Se", "solid SiSe₂ (structure by analogy)", "solid Si₃N₄ from the Materials Project"]}, "unpaired_electrons": {"0": 1, "-1": 0}, "capture_of_a_carrier": {"charge_before": 0, "captures": "electron", "zero_phonon_line_eV": 1.6, "relaxation_energy_eV": 0.14, "mean_phonon_energy_meV": 58, "huang_rhys_factor": null, "classical_barrier_to_nonradiative_capture_eV": 3.86, "emission_peak_if_radiative_eV": 1.46, "emission_width_at_300_K_eV": 0.23}}, "structure": {"cell": {"a": 5.612, "c": 10.688}, "sites": [["Cu", "1a", 0, 0, 0], ["Cu", "2g", 0, 0.5, 0.2611], ["Ga", "1c", 0.5, 0.5, 0], ["Ga", "2g", 0, 0.5, 0.7418], ["Si", "1b", 0, 0, 0.5], ["Se", "4h", 0.2479, 0.2488, 0.3895], ["Se", "4h", 0.247, 0.7483, 0.1297]], "relaxed_in": "r²SCAN", "starting_structure": "a calculated one from the Materials Project"}, "ground_state": {"method": "r²SCAN", "program": "our DFT code", "energy_above_hull_meV_per_atom": 6, "magnetic_order": "none"}, "notes_on_the_results": {"notes": ["Aligned by the mean electrostatic potential, HSE06's valence-band top lies 0.57 eV below r²SCAN's, and its conduction-band bottom 0.20 eV above r²SCAN's, whose gap is 1.21 eV with the supercell's settings. Unless it is said below, a deep level stays put while those edges move, so its depth changes by that edge's shift.", "At the level (0/−1) the hole is localised on a single Cu (one with 1 N and 3 Se neighbours), though it is at the point of spreading. Its energy is taken from the orbital that it empties, in the distorted cell with that orbital filled, since r²SCAN would spread it out, and moves with the valence-band top from r²SCAN to HSE06. It isn't known whether the defect can turn positive, since no starting structure put a second hole into the first one's distortion.", "At a charge of −1, it has 1 Si at 1.68 Å, 1 Ga at 1.89 Å and 1 Cu at 1.97 Å, where Se had 1 Si at 2.30 Å, 1 Cu at 2.41 Å and 1 Ga at 2.43 Å, and lies 0.5 Å off the site. At a charge of 0 the defect has the localised hole. 51% of its orbital is on one Cu, with 12% on one N and 7% on one Se nearby. The Cu's bond to N, of 1.97 Å, shortens by 0.06 Å, and its 3 bonds to Se, of 2.52 to 2.55 Å, change by between −0.07 and +0.12 Å.", "These energies put the crystal 6 meV per atom above its competing phases of other formulas, which is within the functional's error, so it is taken as level with them, which narrows the chemical potentials' range or fixes them.", "At a charge of 0 the defect can capture an electron from the conduction-band bottom, which frees 1.60 eV. The atoms then move, by 1.8 amu^½ Å in mass-weighted distance, and give 0.14 eV to phonons, so the emission peaks at 1.46 eV. Of that relaxation, 0.04 eV is the correction for the cell's size, mostly for the ions' polarisation beyond it. The motion and its forces are only those within the cell. By the forces that set off that motion, the phonons' mean energy is 58 meV, and so the Huang–Rhys factor is 2.4. That makes the band 0.21 eV wide at half its height in the cold, and 0.23 eV at 300 K. The two states' parabolas cross 3.9 eV up, which is the classical barrier to capture without light. Any error in HSE06's gap passes into these energies. Stiff modes rule the phonons' mean energy, and far softer ones the atoms' motion, so that Huang–Rhys factor can't be trusted. In our tests in GaN, this method's emission peaks were 0.15 to 0.9 eV too low.", "With the Fermi level at the valence-band top, the formation energy is 4.07 eV at a charge of +1. By these runs that charge is never stable, and in a larger cell the defect may not keep it."]}, "run_times": {"this_property": ["Our DFT code, r²SCAN single point (15 atoms, 36 k-points): 15 s on 4 vCPUs (Intel Xeon).", "Our DFT code, HSE06 single point with band energies (15 atoms, 75 k-points, bands at 2 k-points): 3.5 min on 16 vCPUs (AMD EPYC).", "Our DFT code, r²SCAN single point with band energies (15 atoms, 75 k-points, bands at 4 k-points): 22 s on 4 vCPUs (Intel Xeon).", "Our DFT code, r²SCAN DFPT Γ-point phonons, permittivity and Born charges with their ground state (15 atoms, 64 k-points, 216-point k-mesh for the density and further k-points of its own for the field's response): 3.0 min on 16 vCPUs (Intel Xeon).", "pydefect, finite-size charge corrections, 14 runs: 1 to 3 s each on 4 vCPUs, summing to 32 s.", "Its runs, timed or not, include those on the perfect crystal, and any on an element, but not those behind its hull of competing phases."]}}